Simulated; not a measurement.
{"material": "amorphous SiO₂/largely crystalline HfO₂ with an oxide layer of 50% Mg and 50% Rb", "family": "dipole layers between amorphous silica and largely crystalline hafnia", "design": {"dopant": "Rb", "codopant": "Mg", "share": 50}, "added_cations_1e14_per_cm2": {"Mg": 3.63, "Rb": 3.63}, "method": "Learned potentials made this structure. NEP89 quenched the two films, and PET-MAD relaxed them, and then, with every mass set to 25 u, melted the middle of the stack at 5000 K, held it at 3200 K for 4.5 ps, cooled it to 1400 K in 9 ps and then to 100 K, and relaxed it. r²SCAN at 500 eV (PAW, Γ point, dipole correction) then relaxed it for up to 12 steps, towards 0.12 eV/Å. Atoms tagged 0 stayed where the potentials put them, and those tagged 2 moved as one body. The undoped stacks' and crystalline oxides' values were calculated beforehand in the DFT code, with the same PAW files. A threshold shift is the vacuum step of a blank, which is the same stack with a layer of HfO₂, less this stack's.", "check_against_measurements": "This method missed its check: for six elements, differences between mean shifts were 0.32 V off, where 0.25 was allowed and predicting no change gives 0.44. That supports a large change's direction, and not its size. The other quantities are unchecked. No measured shift was compared for Rb.", "limits": "There is no silicon channel, gate metal or fixed charge, and the layer was put at the interface by hand. The potentials have no explicit long-range electrostatics. PET-MAD's energies favour large dipoles more than r²SCAN's do, so it probably exaggerates differences between layers. The slab's free faces can set its gap. The melt's height is fixed by an assumed volume for each oxide, which the added thickness mostly repeats.", "note": "This is one small glass. Its step scatters from glass to glass by 0.6 to 1.2 V, depending on the layer, so only the mean of many is a prediction. A state's shares are as the DFT code divides it among the atoms, and another division would give other shares.", "zero_of_the_shifts": "The blank only adds HfO₂ to HfO₂, which should shift nothing, yet its vacuum step lies 0.26 ± 0.05 V from that of the stack with no layer, for an unknown cause. So the zero of these shifts is unsure by about that much, and those from the blank were mostly more negative than the measured ones.", "threshold_shift_of_all_cells_V": {"mean": -1.329, "standard_error": 0.092, "cells": 126, "mean_from_the_stack_with_no_layer": -1.071}, "r2SCAN": {"vacuum_step_hafnia_less_silica_eV": -0.436, "slab_gap_eV": 4.092, "highest_filled_state_shares": {"O": 0.92, "Si": 0.0, "Hf": 0.04, "Mg": 0.02, "Rb": 0.01}, "lowest_empty_state_shares": {"O": 0.62, "Si": 0.14, "Hf": 0.09, "Mg": 0.06, "Rb": 0.1}, "threshold_shift_V": -1.355, "largest_force_left_eV_per_angstrom": 0.089, "dopants": {"Mg": {"effective_coordination_number": 3.98, "oxygen_bond_angstrom": 1.988, "share_of_its_oxygens_on_Si": 0.38, "share_of_its_oxygens_on_Hf": 0.62}, "Rb": {"effective_coordination_number": 4.68, "oxygen_bond_angstrom": 2.876, "share_of_its_oxygens_on_Si": 0.47, "share_of_its_oxygens_on_Hf": 0.53}}, "Si_O_Si_bridges": 46, "oxygens_on_one_Si": 4, "O_O_bonds": 0}, "structure_from_the_learned_potentials": {"cell_angstrom": [10.5, 10.5, 29.0], "elements": "O O Si O Si O Si O O O O Si O Si O O Si O O O O O O Si O O O O Si O O O Si Si Si O O Si O O Si O Si O O Si Si O O Si O Si Si O Si Si O O O O O O O O O O O Si O O Si Si Hf O O Hf O Hf Hf O O O O O O Hf O Hf O O O O O Hf Hf O Hf Hf O O Hf Hf O O Hf Hf Hf O O Hf O Hf O O O O O O Hf Hf O O O Hf O Hf O O O O O O O O O O O O Hf O O O Hf Hf Mg O Rb O Rb Mg O O O Rb Mg Mg O Rb", "tags": "11100011000100101010111111001111011110100100110001010000101110011011010122222211221222221121222212211121121121211122221212121121112111112112112111111111111111", "positions_angstrom": [[6.973, 3.015, 10.805], [3.516, 5.918, 9.916], [0.864, 7.699, 11.407], [10.055, 2.446, 9.124], [4.059, 4.326, 6.174], [10.076, 6.903, 7.965], [4.228, 7.19, 10.657], [7.129, 1.88, 13.324], [9.13, 8.247, 6.087], [6.52, 6.773, 7.928], [8.006, 0.011, 6.019], [4.404, 9.986, 11.414], [5.602, 4.932, 6.108], [1.937, 6.441, 5.866], [1.311, 7.33, 9.882], [5.473, 0.71, 6.756], [6.353, 5.895, 11.999], [7.048, 4.171, 8.16], [7.406, 7.025, 12.469], [9.766, 10.467, 7.872], [9.038, 0.439, 10.358], [5.419, 7.845, 9.803], [4.338, 0.591, 10.207], [3.243, 1.624, 9.626], [9.051, 4.568, 9.946], [9.853, 7.061, 11.604], [3.003, 5.303, 5.328], [2.064, 6.485, 7.491], [9.88, 10.294, 11.561], [6.681, 5.489, 10.463], [3.536, 3.221, 9.846], [6.521, 4.541, 12.935], [3.913, 1.186, 6.6], [8.467, 7.836, 11.569], [7.452, 4.23, 9.774], [5.88, 9.708, 11.887], [1.758, 7.228, 12.576], [9.46, 9.825, 6.382], [4.847, 6.477, 12.026], [7.665, 1.368, 8.213], [1.809, 9.397, 6.123], [8.025, 8.009, 10.025], [6.841, 5.403, 7.105], [6.835, 9.361, 8.132], [8.712, 9.353, 12.306], [10.477, 3.778, 9.921], [6.793, 7.977, 8.987], [0.389, 10.054, 5.598], [3.007, 0.001, 5.89], [3.733, 1.642, 13.358], [3.948, 2.685, 5.881], [2.946, 4.592, 9.148], [1.074, 7.456, 8.326], [0.328, 6.162, 5.561], [9.141, 1.09, 8.888], [9.542, 6.713, 6.439], [4.127, 1.527, 14.886], [3.537, 4.511, 7.654], [2.229, 2.3, 13.058], [3.572, 0.169, 12.67], [1.293, 4.471, 9.257], [3.166, 1.264, 8.046], [1.465, 8.93, 7.686], [0.426, 3.382, 11.456], [3.532, 8.606, 11.091], [2.218, 7.992, 5.361], [0.576, 9.317, 11.214], [6.373, 2.924, 12.36], [8.254, 5.712, 6.325], [1.866, 1.382, 10.508], [6.946, 0.243, 7.262], [1.186, 1.992, 11.853], [9.865, 8.794, 23.235], [2.862, 2.296, 21.666], [8.11, 4.7, 23.662], [8.114, 0.886, 22.147], [9.86, 2.299, 21.663], [4.612, 0.886, 22.15], [4.425, 3.184, 17.046], [6.766, 10.151, 15.037], [2.862, 7.544, 21.65], [1.113, 9.938, 23.667], [8.541, 8.429, 16.531], [8.116, 9.943, 23.668], [9.864, 5.017, 21.847], [6.364, 8.795, 23.239], [6.362, 10.271, 21.857], [1.115, 6.132, 22.13], [4.35, 8.905, 19.415], [8.078, 1.01, 19.931], [4.61, 9.942, 23.672], [0.546, 5.495, 15.89], [9.868, 7.545, 21.647], [2.864, 3.55, 23.248], [6.363, 3.553, 23.243], [8.111, 2.257, 23.619], [2.666, 2.318, 19.495], [9.862, 3.551, 23.245], [9.865, 10.271, 21.851], [8.314, 3.448, 19.15], [4.715, 10.432, 18.094], [7.626, 5.176, 18.19], [4.615, 2.255, 23.623], [3.354, 3.967, 18.73], [6.367, 7.877, 19.551], [1.113, 0.885, 22.145], [8.738, 9.743, 18.089], [1.203, 6.485, 20.042], [1.113, 7.496, 23.605], [9.851, 7.276, 19.56], [1.114, 4.694, 23.663], [9.882, 2.131, 19.355], [3.243, 1.405, 17.763], [5.939, 3.97, 18.411], [6.363, 5.018, 21.842], [8.116, 7.502, 23.601], [6.358, 2.297, 21.663], [2.865, 5.015, 21.849], [1.634, 4.985, 17.431], [8.114, 6.135, 22.128], [0.853, 3.34, 18.629], [4.615, 4.699, 23.664], [7.912, 6.255, 20.012], [2.863, 8.793, 23.238], [10.479, 8.775, 18.442], [6.438, 8.478, 16.142], [1.109, 2.252, 23.62], [4.722, 6.381, 20.034], [2.877, 4.066, 16.196], [6.479, 6.891, 17.845], [6.365, 7.548, 21.649], [4.519, 9.287, 16.542], [1.074, 1.114, 20.036], [2.587, 6.717, 17.723], [5.938, 1.523, 17.584], [9.634, 1.009, 17.714], [4.617, 7.501, 23.601], [8.273, 8.68, 19.746], [6.537, 2.317, 19.448], [2.863, 10.269, 21.854], [9.652, 5.909, 18.152], [4.652, 1.33, 19.962], [4.614, 6.134, 22.128], [3.092, 7.292, 19.511], [6.1, 1.521, 15.262], [8.046, 5.17, 16.229], [3.637, 8.191, 14.13], [4.78, 2.577, 12.467], [1.544, 10.015, 16.47], [6.499, 5.161, 15.071], [6.015, 7.015, 14.964], [6.602, 9.529, 18.155], [5.776, 3.486, 15.631], [2.307, 4.988, 13.714], [7.108, 10.337, 13.158], [9.474, 6.551, 16.29], [0.02, 0.996, 12.458], [9.648, 2.99, 15.353]]}, "structure_after_r2SCAN": {"cell_angstrom": [10.5, 10.5, 29.0], "elements": "O O Si O Si O Si O O O O Si O Si O O Si O O O O O O Si O O O O Si O O O Si Si Si O O Si O O Si O Si O O Si Si O O Si O Si Si O Si Si O O O O O O O O O O O Si O O Si Si Hf O O Hf O Hf Hf O O O O O O Hf O Hf O O O O O Hf Hf O Hf Hf O O Hf Hf O O Hf Hf Hf O O Hf O Hf O O O O O O Hf Hf O O O Hf O Hf O O O O O O O O O O O O Hf O O O Hf Hf Mg O Rb O Rb Mg O O O Rb Mg Mg O Rb", "tags": "11100011000100101010111111001111011110100100110001010000101110011011010122222211221222221121222212211121121121211122221212121121112111112112112111111111111111", "positions_angstrom": [[6.971, 3.019, 10.768], [3.505, 5.932, 9.899], [0.89, 7.68, 11.405], [10.055, 2.446, 9.124], [4.059, 4.326, 6.174], [10.076, 6.903, 7.965], [4.216, 7.202, 10.651], [7.164, 1.889, 13.251], [9.13, 8.247, 6.087], [6.52, 6.773, 7.928], [8.006, 0.011, 6.019], [4.432, 9.993, 11.393], [5.602, 4.932, 6.108], [1.937, 6.441, 5.866], [1.302, 7.348, 9.87], [5.473, 0.71, 6.756], [6.356, 5.91, 11.972], [7.048, 4.171, 8.16], [7.42, 7.03, 12.426], [9.766, 10.467, 7.872], [9.08, 0.408, 10.343], [5.419, 7.836, 9.793], [4.353, 0.61, 10.197], [3.248, 1.628, 9.626], [9.059, 4.574, 9.943], [9.876, 7.071, 11.622], [3.003, 5.303, 5.328], [2.064, 6.485, 7.491], [9.916, 10.284, 11.562], [6.687, 5.506, 10.436], [3.527, 3.228, 9.845], [6.535, 4.548, 12.882], [3.913, 1.186, 6.6], [8.486, 7.841, 11.547], [7.456, 4.242, 9.769], [5.92, 9.705, 11.81], [1.854, 7.132, 12.479], [9.46, 9.825, 6.382], [4.846, 6.482, 12.002], [7.665, 1.368, 8.213], [1.809, 9.397, 6.123], [8.05, 8.004, 9.999], [6.841, 5.403, 7.105], [6.835, 9.361, 8.132], [8.737, 9.35, 12.284], [10.481, 3.78, 9.922], [6.793, 7.977, 8.987], [0.389, 10.054, 5.598], [3.007, 0.001, 5.89], [3.781, 1.64, 13.343], [3.948, 2.685, 5.881], [2.942, 4.599, 9.149], [1.074, 7.456, 8.326], [0.328, 6.162, 5.561], [9.141, 1.09, 8.888], [9.542, 6.713, 6.439], [4.211, 1.528, 14.859], [3.537, 4.511, 7.654], [2.255, 2.267, 13.054], [3.628, 0.164, 12.664], [1.289, 4.477, 9.243], [3.166, 1.264, 8.046], [1.465, 8.93, 7.686], [0.45, 3.385, 11.45], [3.54, 8.634, 11.059], [2.218, 7.992, 5.361], [0.63, 9.308, 11.283], [6.383, 2.939, 12.327], [8.254, 5.712, 6.325], [1.87, 1.375, 10.499], [6.946, 0.243, 7.262], [1.206, 1.992, 11.848], [10.037, 8.718, 23.044], [3.034, 2.221, 21.475], [8.282, 4.625, 23.47], [8.286, 0.811, 21.955], [10.032, 2.223, 21.472], [4.784, 0.811, 21.958], [4.503, 3.165, 16.91], [6.879, 10.147, 14.952], [3.034, 7.469, 21.458], [1.285, 9.863, 23.476], [8.652, 8.401, 16.38], [8.288, 9.867, 23.476], [10.036, 4.942, 21.656], [6.536, 8.72, 23.048], [6.534, 10.196, 21.666], [1.287, 6.057, 21.938], [4.504, 8.832, 19.251], [8.252, 0.933, 19.719], [4.782, 9.866, 23.481], [0.689, 5.503, 15.687], [10.04, 7.469, 21.456], [3.036, 3.474, 23.056], [6.535, 3.478, 23.052], [8.283, 2.181, 23.427], [2.805, 2.301, 19.346], [10.034, 3.475, 23.054], [10.037, 10.196, 21.66], [8.482, 3.39, 18.961], [4.859, 10.394, 17.969], [7.787, 5.121, 18.03], [4.787, 2.179, 23.432], [3.494, 3.953, 18.599], [6.513, 7.823, 19.384], [1.286, 0.81, 21.954], [8.874, 9.72, 17.951], [1.367, 6.41, 19.835], [1.285, 7.421, 23.414], [10.02, 7.237, 19.37], [1.286, 4.619, 23.472], [10.048, 2.078, 19.171], [3.393, 1.388, 17.629], [6.099, 3.926, 18.267], [6.535, 4.942, 21.65], [8.288, 7.427, 23.409], [6.531, 2.222, 21.471], [3.037, 4.939, 21.658], [1.701, 4.992, 17.274], [8.286, 6.06, 21.936], [0.995, 3.299, 18.456], [4.787, 4.624, 23.472], [8.086, 6.184, 19.819], [3.035, 8.718, 23.046], [10.626, 8.76, 18.269], [6.542, 8.444, 16.016], [1.281, 2.176, 23.429], [4.902, 6.314, 19.84], [2.933, 4.003, 16.07], [6.633, 6.849, 17.666], [6.537, 7.472, 21.457], [4.64, 9.262, 16.416], [1.235, 1.057, 19.844], [2.758, 6.671, 17.524], [6.082, 1.487, 17.396], [9.787, 0.981, 17.511], [4.789, 7.426, 23.409], [8.423, 8.61, 19.572], [6.705, 2.27, 19.258], [3.035, 10.194, 21.662], [9.845, 5.858, 17.965], [4.824, 1.267, 19.786], [4.786, 6.058, 21.937], [3.266, 7.209, 19.321], [6.22, 1.513, 15.231], [8.191, 5.142, 16.062], [3.597, 8.153, 14.182], [4.786, 2.594, 12.426], [1.604, 10.226, 16.335], [6.588, 5.176, 15.001], [6.051, 7.006, 14.829], [6.735, 9.498, 18.016], [5.851, 3.5, 15.501], [2.618, 4.95, 13.602], [7.13, 10.364, 13.082], [9.602, 6.541, 16.117], [0.028, 1.005, 12.447], [9.772, 3.008, 15.157]]}, "run_times": ["melt and quench of 2 cells with the learned potential PET-MAD, 64 runs (158 atoms): 4,064 to 5,571 s each on 4 vCPUs (AMD EPYC).", "r²SCAN relaxation, 126 runs (158 atoms): 115 to 1,168 s each on 16 vCPUs (AMD EPYC, Intel Xeon).", "HSE06 single point, 4 runs (158 atoms): 514 to 966 s each on 16 vCPUs (AMD EPYC, Intel Xeon)."]}